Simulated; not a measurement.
{"property": "binding energies and charge levels of a defect pair", "host": "3C-SiC", "formula": "SiC", "space_group": "F-43m", "defect": "N on a site of C next to O on a site of C", "symbol": "N_C–O_C", "method": "The defects' values and the gaps are calculated by DFT, and not measured. The main ones are the hybrid HSE06's, with r²SCAN's beside them where those were obtained. The program is the DFT code, a plane-wave PAW code, at 420 eV, with one mean-value k-point in each supercell. In every functional the cell is held at r²SCAN's lattice, and the host's sites and the distances between them are r²SCAN's. At each charge r²SCAN relaxed many starts in the small cell (sites, bonds made or broken, spins and random moves), and the best of those in the main cell. HSE06 then relaxed the best few at the charges that might be stable, with further starts where a carrier might settle on one atom. In the main cell the lowest states' energies add r²SCAN's change from that k-point to a 2×2×2 mesh. Charged cells have Kumagai and Oba's correction (Phys. Rev. B 89, 195205), by our own code, with the static permittivity. Band edges are the perfect crystal's in the same functional, a hybrid's from a coarse mesh plus r²SCAN's change to a fine one, and they aren't shifted to the measured gap. As a check of the size, r²SCAN's lowest structures were relaxed again in the large cell. There is no spin–orbit coupling, dispersion term or vibrational energy. Each run's spin is collinear and fixed. Open shells with no net spin were tried only on dangling bonds in a covalent crystal, or where some moments had turned over by themselves. Holes on separate anions were mostly tried only with parallel spins, so their net spin is undecided.", "known_error": "Against 60 measured levels of pairs, most of them in Si and none a deep one in an oxide, this method's HSE06 missed by 0.09 eV on average and by at most 0.42, so close levels or spins may be in the wrong order, and 14 of the 60 came out metastable or at or beyond a band's edge. Against 18 measured binding energies HSE06 missed by 0.21 eV on average and by at most 0.74, nearly always binding too strongly. Other functionals' values weren't checked against measurements. Levels in wide-gap oxides and nitrides are probably less sure, since they move with the share of exact exchange. The large cell moved about 95% of r²SCAN's levels and bindings by 0.09 eV or less, though it tends to move a layered host's further. Searching 61 defects again, with three times the random moves, found a lower state in HSE06 for 5 of them, by 0.2 to 0.5 eV, and at 7 of 183 stable charges.", "definitions": "The two parts are nearest neighbours of their kinds of site, and an interstitial lies beside its partner or on an atom beside it. A binding energy is the separate parts' energy less the pair's, so it's positive where they attract. At a fixed charge the parts share it in the cheapest way that their counted states allow, which may leave a hole (h⁺) or an electron (e⁻) to the crystal. At a given Fermi level each has its own stable charge, and electrons come and go at that level. A neutral defect is the lowest of its neutral state and its charged ones with their carriers given to the crystal, at the band's edge or self-trapped. Each charge has the lowest sites, shape and spin that were found for it, so a level may join states on unlike sites. Levels are thermodynamic. Stable charges, structures and unlabelled values are HSE06's. A level at or just beyond an edge is of a localised state, and may lie inside the real gap, above all where HSE06's is too narrow. Another functional's values are for the same charges, from its own valence band, and may lie outside its own gap. They're left out where no such state was obtained in it, or its lowest isn't counted. A state isn't counted if a carrier has over 30% of its weight spread on the far half of the atoms, so shallow, hydrogen-like levels are missing, and such a donor or acceptor shows as charged across the gap. Nor is one in which the host breaks down at an extreme charge, by joining its anions with more holes than the parts bring or by further atoms leaving their sites, though most that have a milder charge's shape do count, as do most pairs with v_O at +2. Such states weren't searched in full. A state's energy is its cell's less the perfect cell's, with its electrons exchanged at the valence band's top and no reservoir for its atoms. Its nearest atoms are in Å from its middle. An atom's moment is the spin in its share of the cell, which can be a neighbour's dangling bond's. A small v is a vacancy.", "notes_with_values_in_HSE06_unless_they_name_another_method": [], "band_gap_eV": {"HSE06": 2.23, "r2SCAN": 1.71}, "binding_energies": {"at_fixed_charge": [{"reaction": "N_C(+1) + O_C(+2) → N_C–O_C(+3)", "binding_eV": {"HSE06": -0.88, "r2SCAN": -0.87, "r2SCAN_in_the_large_cell": -0.88}}, {"reaction": "N_C(+1) + O_C(+1) → N_C–O_C(+2)", "binding_eV": {"HSE06": -0.5, "r2SCAN": -0.5, "r2SCAN_in_the_large_cell": -0.53}}, {"reaction": "N_C(+1) + O_C(0) → N_C–O_C(+1)", "binding_eV": {"HSE06": -0.17, "r2SCAN": -0.2, "r2SCAN_in_the_large_cell": -0.27}}], "by_fermi_level_in_HSE06": [{"fermi_level": "the valence band's top", "reaction": "N_C(+1) + O_C(+2) → N_C–O_C(+3)", "binding_eV": {"HSE06": -0.88}}, {"fermi_level": "mid-gap", "reaction": "N_C(+1) + O_C(+2) → N_C–O_C(+3)", "binding_eV": {"HSE06": -0.88}}, {"fermi_level": "the conduction band's bottom", "reaction": "N_C(+1) + O_C(0) → N_C–O_C(+1)", "binding_eV": {"HSE06": -0.17}}], "between_neutral_defects_in_HSE06": {"binding_eV": {"HSE06": -0.17}, "with_their_carriers_in_the_crystal": ["N_C–O_C(+1)", "N_C(+1)"]}, "further_apart_in_r2SCAN": {"charge": 3, "about": "Some pairings beyond nearest neighbours, on the nearest pair's kinds of site, each relaxed once at its spin, with no search. A negative energy means that it's bound more strongly.", "pairings": [{"sites_apart_Å": 4.36, "energy_above_the_nearest_pair_eV": {"r2SCAN": -0.28}}]}}, "stable_charges_in_HSE06": [3, 2, 1], "charge_transition_levels": [{"transition": "(+3/+2)", "above_valence_band_eV": {"HSE06": 1.51, "r2SCAN": 1.06, "r2SCAN_in_the_large_cell": 1.04}, "below_conduction_band_in_HSE06_eV": 0.72}, {"transition": "(+2/+1)", "above_valence_band_eV": {"HSE06": 1.88, "r2SCAN": 1.44, "r2SCAN_in_the_large_cell": 1.4}, "below_conduction_band_in_HSE06_eV": 0.35}], "parts_alone": {"N_C": {"stable_charges_in_HSE06": [1], "charge_transition_levels": []}, "O_C": {"stable_charges_in_HSE06": [2, 1, 0], "charge_transition_levels": [{"transition": "(+2/+1)", "above_valence_band_eV": {"HSE06": 1.89, "r2SCAN": 1.44, "r2SCAN_in_the_large_cell": 1.39}, "below_conduction_band_in_HSE06_eV": 0.34}, {"transition": "(+1/0)", "above_valence_band_eV": {"HSE06": 2.2, "r2SCAN": 1.74, "r2SCAN_in_the_large_cell": 1.66}, "below_conduction_band_in_HSE06_eV": 0.02}]}}, "states": [{"method": "HSE06, with r²SCAN's change to the finer mesh in its energy", "charge": 3, "stable_for_fermi_levels_eV": [0.0, 1.51], "net_spin_μB": 0, "structure": "One O lies on a 4-fold site of C, with 4 Si at 1.86 to 2.28 Å. One N lies on a 4-fold site of C, with 4 Si at 1.84 to 1.95 Å. Those two atoms are 2.91 Å apart.", "energy_eV": {"HSE06": -452.743}, "of_which_Kumagai_Oba_correction_eV": 1.306, "nearest_atoms": ["O -0.02 -1.03 1.03", "N 0.02 1.03 -1.03", "Si 1.14 0.00 0.00", "Si -1.08 2.17 0.06", "Si -1.08 -0.06 -2.16", "Si 1.14 2.16 -2.16", "Si -1.13 -2.28 -0.03", "Si -1.13 0.03 2.28", "Si 1.26 -2.37 2.37"]}, {"method": "HSE06, with r²SCAN's change to the finer mesh in its energy", "charge": 2, "stable_for_fermi_levels_eV": [1.51, 1.88], "net_spin_μB": 1, "structure": "One O lies on a 4-fold site of C, with 3 Si at 1.82 to 1.92 Å. One N lies on a 4-fold site of C, with 4 Si at 1.85 to 1.93 Å. Those two atoms are 2.82 Å apart. Its largest moments, in μB, are 0.20 on Si.", "energy_eV": {"HSE06": -451.232}, "of_which_Kumagai_Oba_correction_eV": 0.614, "nearest_atoms": ["O -0.06 -1.00 1.00", "N 0.06 1.00 -1.00", "Si 1.17 -0.05 0.05", "Si -1.04 2.12 0.10", "Si -1.04 -0.10 -2.12", "Si -1.08 -0.03 2.30", "Si -1.08 -2.30 0.03", "Si 1.18 2.11 -2.11", "Si 1.36 -2.48 2.48"], "next_state_found": {"method": "HSE06, with r²SCAN's change to the finer mesh in its energy", "higher_by_eV": {"HSE06": 0.13}, "net_spin_μB": 1, "structure": "One O lies on a 4-fold site of C, with 3 Si at 1.88 to 1.90 Å. One N lies on a 4-fold site of C, with 4 Si at 1.82 to 1.92 Å. Those two atoms are 3.32 Å apart. Its largest moments, in μB, are 0.28 on Si."}}, {"method": "HSE06, with r²SCAN's change to the finer mesh in its energy", "charge": 1, "stable_for_fermi_levels_eV": [1.88, 2.23], "net_spin_μB": 0, "structure": "One O lies 0.59 Å from a 4-fold site of C, with 3 Si at 1.78 to 1.83 Å. One N lies on a 4-fold site of C, with 3 Si at 1.81 Å. Those two atoms are 2.86 Å apart. Of the host's other atoms, these have drawn together: Si–Si from 3.08 to 2.43 Å.", "energy_eV": {"HSE06": -449.356}, "of_which_Kumagai_Oba_correction_eV": 0.15, "nearest_atoms": ["O 0.17 -1.00 -1.00", "N -0.17 1.00 1.00", "Si 0.93 -2.34 -0.09", "Si 0.93 -0.09 -2.34", "Si 0.81 -0.12 2.02", "Si 0.81 2.02 -0.13", "Si -1.33 1.99 1.99", "Si -1.59 -0.63 -0.63"], "next_state_found": {"method": "HSE06, with r²SCAN's change to the finer mesh in its energy", "higher_by_eV": {"HSE06": 0.03}, "net_spin_μB": 0, "structure": "One O lies on a 4-fold site of C, with 3 Si at 1.86 to 1.87 Å. One N lies on a 4-fold site of C, with 4 Si at 1.84 to 1.94 Å. Those two atoms are 3.35 Å apart. Of the host's other atoms, these have drawn together: Si–Si from 3.08 to 2.55 Å."}}], "search": {"charges_tried": [-1, 0, 1, 2, 3, 4, 5], "r2SCAN_relaxations_in_the_small_cell": 347, "r2SCAN_relaxations_in_the_main_cell": 25, "HSE06_relaxations": 9}, "host_crystal": {"lattice": "relaxed in r²SCAN", "primitive_cell_Å": ["2.1781 -2.1781 0.0000", "-2.1781 0.0000 -2.1781", "2.1781 2.1781 0.0000"], "atoms_Å": ["Si 0.0000 0.0000 0.0000", "C 1.0891 -1.0891 -1.0891"], "static_permittivity_in_r2SCAN_xx_yy_zz": [9.8, 9.8, 9.8], "supercells": {"small": {"atoms": 90, "nearest_image_Å": 10.2}, "main": {"atoms": 216, "nearest_image_Å": 13.1, "matrix": [[-3, 0, 3], [-3, 0, -3], [-3, -6, -3]], "k_point": [0.23, -0.23, -0.25]}, "large": {"atoms": 512, "nearest_image_Å": 17.4}}}, "run_times": ["search of many r²SCAN relaxations, four at a time, in the small cell, 11 runs (90 atoms): 494 to 1,294 s each on 16 vCPUs (AMD EPYC, Intel Xeon).", "r²SCAN relaxation, in the main cell, 27 runs: 47 to 225 s each on 8 vCPUs (AMD EPYC).", "HSE06 band edges, in the primitive cell (2 atoms): 6 s on 32 vCPUs (AMD EPYC).", "r²SCAN band edges, in the primitive cell, 2 runs (2 atoms): 4 to 17 s each on 32 vCPUs (AMD EPYC).", "HSE06 relaxation, in the main cell, 10 runs: 5 to 13 s each on one H100.", "r²SCAN single point, in the main cell on 2×2×2 k-points, 14 runs: 57 to 203 s each on 16 vCPUs (AMD EPYC, Intel Xeon).", "r²SCAN single point, in the main cell, 6 runs: 35 to 79 s each on 8 vCPUs (AMD EPYC).", "r²SCAN relaxation, in the large cell, 4 runs: 6 to 10 s each on one H100."]}